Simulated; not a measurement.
{"formula": "SrThP2S8", "space_group": "P4_2/mbc", "property": "orbital make-up of the electronic states", "method": {"name": "r²SCAN+rVV10, with Löwdin's projections of the states", "program": "our DFT code", "known_error": "In our tests on 61 crystals, our DFT code and VASP agreed within 0.05 eV on a centre and 1 point on a share nine times in ten, but another choice of orbitals often changes a share by 10 to 60% of itself, and typically moves a centre by 0.1 eV, or by 0.3 for an early metal's d and 0.7 for a metal's p."}, "notes": ["Our DFT code projects the states on free atoms' orbitals, made orthogonal by Löwdin's method, and our own script averages over energy, so counts and shares are approximate.", "A shell's centre is the mean energy of the middle 80% of its filled states, over all its element's atoms, and its marks are the means around their 10% and 90% points. Its count includes its share of the bonds, so a formally empty shell has one too.", "Energies are from the valence-band top, and states are counted down to −12 eV, or −17 for Th 6d, P 3p and S 3p. A shell may have gaps between its marks, so its centre is a mean and needn't be a level. Weight in a distant band can pull a mark far out, and the centre too.", "The shares of the highest filled and the lowest empty state are means over any states that are degenerate with them. Those within 0.3 eV can differ, since a flatter band nearby can outweigh that state.", "In reality the 5f states of Th are much changed by spin–orbit coupling and by correlation, which are left out, so their figures are only a rough guide.", "The rest of the states lies in shells that aren't named, such as most elements' outer s, or in no orbital, as between the atoms. Most metals' empty p shells aren't projected on, so their neighbours' counts and shares take in part of that weight.", "The empty d shell of Sr is projected on for the shares, and not for the counts.", "The d shells of Sr and Th are wide enough to take in part of the neighbours' states, so their weight in the filled states can be too high.", "The f shell of Th is empty in the free atom, so its count is mixed in from other states, and its weight in the filled states depends much on the projection.", "r²SCAN puts the empty f levels of Th too low, so their share of the lowest empty states can be too high.", "These states are calculated without spin–orbit coupling, which would split Th 5f and Th 6d.", "The remaining notes are on the crystal's structure and ground state.", "The gap in r²SCAN+rVV10 is typically 20 to 30% too narrow, by our tests."], "structure": {"cell": {"a": 11.064, "c": 9.702}, "sites": [["Sr", "4d", 0, 0.5, 0.25], ["Th", "4b", 0, 0, 0.25], ["P", "8h", 0.0353, 0.2414, 0], ["S", "8h", 0.136, 0.0833, 0], ["S", "8h", 0.1369, 0.3911, 0], ["S", "16i", 0.0712, 0.7638, 0.1725]], "relaxed_in": "r²SCAN+rVV10", "starting_structure": "a calculated one from the Materials Project"}, "values": {"filled_shells": {"Th 6d": {"electrons_per_atom": 2.2, "centre_eV": null, "lower_mark_eV": null, "upper_mark_eV": -0.9}, "Th 5f": {"electrons_per_atom": 0.6, "centre_eV": -1.44, "lower_mark_eV": -3.9, "upper_mark_eV": -0.4}, "P 3p": {"electrons_per_atom": 2.8, "centre_eV": null, "lower_mark_eV": null, "upper_mark_eV": -4.0}, "S 3p": {"electrons_per_atom": 4.6, "centre_eV": -2.09, "lower_mark_eV": -5.4, "upper_mark_eV": -0.4}}, "shares_within_0.3_eV_of_the_valence_band_top_percent": {"S 3p": 93, "Th 5f": 2, "Th 6d": 1, "Sr 4d": 1, "the rest": 2}, "shares_within_0.3_eV_of_the_conduction_band_bottom_percent": {"Th 5f": 31, "S 3p": 21, "Th 6d": 19, "Sr 4d": 4, "P 3p": 1, "the rest": 24}, "shares_of_the_highest_filled_state_percent": {"S 3p": 95, "Th 5f": 3, "the rest": 1}, "shares_of_the_lowest_empty_state_percent": {"S 3p": 25, "Th 6d": 23, "Th 5f": 18, "Sr 4d": 4, "the rest": 30}}, "ground_state": {"method": "r²SCAN+rVV10", "program": "our DFT code", "energy_above_hull_meV_per_atom": 0, "magnetic_order": "none"}, "notes_on_the_results": {"notes": ["Part of Th 6d lies far down, among the s bands, which pull its lower mark down to −12.2 eV, and can pull its centre too, which comes out at −3.72 eV, so neither is given as a value.", "Part of P 3p lies far down, among the s bands, which pull its lower mark down to −12.6 eV, and can pull its centre too, which comes out at −7.42 eV, so neither is given as a value."]}, "run_times": {"this_property": ["Our DFT code, r²SCAN+rVV10 single point with density of states, 2 runs (48 atoms, 3×3×3 k-mesh, 150-point k-mesh for the density of states): 89 s to 2.0 min each on 16 vCPUs (AMD EPYC).", "Of these, the runs added for the analysis of the shells (methods run: r²SCAN+rVV10) used 24 vCPU-minutes.", "Of these, the runs added for the analysis of the band edges (methods run: r²SCAN+rVV10) used 33 vCPU-minutes.", "A calculation may also rest on runs that weren't added for it."]}}